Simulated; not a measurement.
{"formula": "Cs2LiGaBi2", "space_group": "Ibam", "property": "refractive index and optical absorption", "method": {"name": "r²SCAN with spin–orbit coupling, by independent particles, with the shift that would give HSE06's gap without the coupling, and without excitons, local fields or phonons", "program": "dft"}, "notes": ["Optical spectrum by independent particles, in the DFT code with r²SCAN and spin–orbit coupling, on the structure that r²SCAN+rVV10 relaxed, without excitons, local fields or phonons. Each transition is smeared by 0.1 eV, which limits how well an onset is placed.", "The remaining notes are on the crystal's structure and ground state.", "Without spin–orbit coupling, the gap in r²SCAN+rVV10 of a compound of Pb, Bi or Po can be far wider than the real one, as it is in PbTe and Bi₂Te₃.", "With spin–orbit coupling a gap in r²SCAN+rVV10 is usually too narrow, so it needn't be nearer the real one than the gap without."], "caution": "Some of these results are doubtful; see the notes after them.", "values": {"refractive_index_at_589_nm": null, "onset_of_direct_absorption_at_1_per_μm_eV": null}, "structure": {"cell": {"a": 7.124, "b": 17.186, "c": 7.106}, "sites": [["Cs", "8j", 0.2361, 0.1694, 0], ["Li", "4a", 0, 0, 0.25], ["Ga", "4b", 0.5, 0, 0.25], ["Bi", "8j", 0.226, 0.4129, 0]], "relaxed_in": "r²SCAN+rVV10", "starting_structure": "a calculated one from the Alexandria database"}, "ground_state": {"method": "r²SCAN+rVV10", "program": "dft", "energy_above_hull_meV_per_atom": 0, "magnetic_order": "none"}, "notes_on_the_results": {"notes": ["Since the unshifted direct gap with the coupling is so narrow, none of the figures in these notes is given as a value.", "Every transition is moved up by 0.22 eV, which without the coupling would make the least direct gap 0.88 eV, as in HSE06. The coupling narrows r²SCAN's least direct gap by 0.52 eV, to 0.14 eV, which the shift makes 0.35 eV. It narrows r²SCAN's band gap by 0.53 eV, and the same change turns the 0.79 eV in HSE06 into 0.26 eV.", "Averaged over polarisations, absorption reaches 1 per μm (10⁴ cm⁻¹) at 0.84 eV, which is 0.59 eV above the band gap of 0.26 eV, and 10 per μm at 1.32 eV. At 589 nm (2.10 eV) it is 19 per μm. Direct absorption that is under 1 per μm, but can still matter in a thick piece, begins at the least direct gap of 0.35 eV.", "Some polarisation reaches 1 per μm at 0.63 eV, and at 0.94 eV all of them do, a spread of 0.31 eV. By axis, it is first reached at 0.63 eV along a, 0.94 eV along b and 0.64 eV along c. In between, the strongest absorption falls back to 0.98 per μm, at 0.77 eV.", "Up to 7 eV, the mean ε₂, smoothed by 0.1 eV, has peaks of 9.4 at 1.8 eV and 12 at 3.2 eV.", "With the ions held, the mean permittivity is 11.22 in the static limit, for a long-wave index of 3.35 and a birefringence of 0.641. At 589 nm the mean refractive index is 2.94 (2.82 along a, 2.93 along b and 3.07 along c), with a birefringence of 0.255. That photon's energy lies above the direct gap, so the index there is the real part of a complex one, and can change fast with the wavelength. The mean index rises by 0.2958 from 656 to 486 nm, for an Abbe number of 6.6, which doesn't count, since the crystal absorbs at or near those wavelengths.", "Sunlight (AM1.5G) offers 69.0 mA/cm² above the band gap of 0.26 eV, of which a film 500 nm thick on a mirror, with no reflection at its front, absorbs 58.5 by direct transitions. With only the radiative loss of a perfect absorber with that gap, the film's efficiency would be 2.6%.", "Without the coupling, by the same functional and shift, absorption would reach 1 per μm at 1.19 eV, which is 0.40 eV above its band gap of 0.79 eV; the spread between polarisations would be 0.13 eV; at 589 nm the absorption would be 25 per μm and the index 3.94; the film's efficiency would be 19.2%.", "The shift exceeds the unshifted direct gap with the coupling, so the strength of the absorption near the edge is uncertain. With the coupling the unshifted direct gap is under 0.15 eV. In this sum one k-point at so narrow a gap stands for its whole cell of the mesh, or is missed, so the absorption near the edge and the permittivity can be out several times over.", "The remaining notes are on the crystal's structure and ground state.", "Spin–orbit coupling takes the ground state's density of states at the Fermi level from 0.00 to 0.02 per eV per atom."], "on_the_method": {"known_error": "Our tests don't cover a spectrum that fails its checks."}}, "run_times": {"this_property": ["r²SCAN single point, 2 runs (12 atoms): 16 s (24 k-points) and 34 s (120 k-points) on 4 vCPUs (Intel Xeon).", "r²SCAN single point with band energies (12 atoms, 72 k-points, bands at 54 k-points): 11 s on 16 vCPUs (AMD EPYC).", "r²SCAN single point with band energies, 2 runs (12 atoms, 72 k-points): 31 s (bands at 15 k-points) and 36 s (bands at 23 k-points) on 4 vCPUs (Intel Xeon).", "HSE06 single point with band energies (12 atoms, 32 k-points, bands at 5 k-points): 25 s on 16 vCPUs (AMD EPYC).", "r²SCAN+SOC single point with band energies (12 atoms, 32 k-points, with a search for the band edges over many further k-points): 48 s on 16 vCPUs (Intel Xeon).", "r²SCAN+SOC ground state and band symmetries (12 atoms, 4×4×4 k-mesh): 1.8 min on 16 vCPUs (Intel Xeon).", "r²SCAN+SOC single point with independent-particle optics (12 atoms, 147 k-points, 1,176-point k-mesh for the optics, 276 bands): 26 min on 16 vCPUs (Intel Xeon).", "r²SCAN single point with independent-particle optics (12 atoms, 147 k-points, 1,176-point k-mesh for the optics, 138 bands): 93 s on 16 vCPUs (Intel Xeon).", "r²SCAN single point with independent-particle optics (12 atoms, 75 k-points, 138 bands, k·p interpolation between the k-points): 2.6 min on 4 vCPUs (Intel Xeon).", "Together these used 8.4 vCPU-hours."]}}